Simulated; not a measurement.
{"formula": "Ge5AsTe4", "space_group": "I4/mmm", "property": "surface energy and work function", "of": {"face": "(1 0 1)", "termination": "half a plane of Ge, with Te at 0.40 Å, Ge at 0.83 Å, Te at 1.22 Å, Ge at 1.67 Å and As at 2.03 Å beneath it as cut"}, "method": {"name": "r²SCAN+rVV10 on a slab", "program": "dft", "known_error": "In our r²SCAN tests, work functions were 0.2 eV too low on average and up to 0.7 (37 faces of 16 crystals), and five elements' mean surface energies within 21% of measurement; compounds' are untested."}, "notes": ["The surface stress is rough: in our test on one face of a metal, it went from 0.8 to 1.9 N/m with the mesh and the thickness.", "The cut leaves half of one plane on each side, and a face that ends in a whole plane can have very different values.", "The cut breaks 14.7 Ge–Te (2.90 to 2.93 Å) and 3.3 Ge–As (2.90 Å) bonds per nm², for the two new faces together.", "The slab is bare and stoichiometric. A learned potential (PET-OMat) chose its cut and starting positions, from which r²SCAN+rVV10 relaxed it, with its middle held. A reconstruction may have been missed, and no other thickness was tried.", "The values leave out spin–orbit coupling."], "caution": "Some of these results are doubtful; see the notes after them.", "values": {"surface_energy_J_per_m2": 0.38, "work_function_eV": 4.73, "tensile_surface_stress_averaged_over_directions_N_per_m": 0.9, "outer_atoms_move_out_from_slab_middle_A": {"Ge": -0.61}}, "structure": {"cell": {"a": 4.096, "c": 29.523}, "sites": [["Ge", "2a", 0, 0, 0], ["Ge", "4e", 0, 0, 0.2038], ["Ge", "4e", 0, 0, 0.4121], ["As", "2b", 0, 0, 0.5], ["Te", "4e", 0, 0, 0.0991], ["Te", "4e", 0, 0, 0.3009]], "relaxed_in": "r²SCAN+rVV10", "starting_structure": "a calculated one from the Alexandria database", "slab": {"atoms": 60, "thickness_A": 12.2, "surface_cell": {"a": 8.19, "b": 15.04, "gamma": 97.8}}}, "ground_state": {"method": "r²SCAN+rVV10", "program": "dft", "energy_above_hull_meV_per_atom": 113, "magnetic_order": "none"}, "notes_on_the_results": {"notes": ["Relaxed in a learned potential, the crystal itself gains a little by distorting, which may have lowered this surface energy by up to 0.03 J/m².", "The atoms of so soft a crystal can stay where the learned potential left them, with forces under the limit, so the outer atoms' moves are unsure.", "Another cut of this face gives 0.4 J/m², as the mean of its two sides.", "Another cut of this face gives 0.37 J/m², as the mean of its two sides."]}, "run_times": {"this_property": ["The learned potential PET-OMat, first guess at the structure, which DFT may not use (10 atoms): 8 s on 4 vCPUs (Intel Xeon).", "The learned potential PET-OMat, screening and relaxations of candidate slabs, 4 runs (at most 112 atoms): from 45 s (1 face) to 4.2 min (14 faces) on 16 vCPUs, summing to 7.2 min.", "r²SCAN+rVV10 relaxation in a fixed cell, 6 runs (cell with vacuum): from 62 s (40 atoms, 21 k-points, 5 steps) to 10 min (60 atoms, 15 k-points, 5 steps) on 16 vCPUs, summing to 27 min.", "r²SCAN+rVV10 single point, 10 runs: from 46 s (10 atoms, 920 k-points) to 5.7 min (30 atoms, 56 k-points, cell with vacuum) on 16 vCPUs, summing to 19 min.", "r²SCAN+rVV10 single point (60 atoms, 28 k-points, cell with vacuum): 8 s on one H100 GPU.", "Together these used 14 vCPU-hours and 8 s of an H100.", "These runs were for 6 cuts of its faces together."]}}